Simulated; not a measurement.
{"formula": "HfIr7", "space_group": "Fm-3m", "property": "optical response and colour of a metal", "method": {"name": "r²SCAN", "program": "dft", "known_error": "In our tests on 21 metals, its reflectance near 633 nm missed the measured one by 4 percentage points in the median, but by 19 to 28 in copper, TiN and AuAl₂, and in an earlier test by 38 in VN."}, "notes": ["The spectrum is that of independent particles, without local fields or spin–orbit coupling. The free electrons' damping isn't calculated, but taken as 0.1 eV. The transitions between bands are smeared by 0.1 eV, and their lifetimes, which would smooth peaks and dips, are left out.", "A reflectance is a flat surface's at normal incidence, and the colour is that of its mirror reflection in daylight. They and ε are means over polarisations. The film is free-standing and has that mean ε, and the sunlight is AM1.5G. The sphere is far smaller than the wavelength, and a value for a range is a mean over photon energy. The dip is the lowest clear local minimum from 390 to 750 nm, and its place is only rough.", "The lowest plasmon is taken as the first energy at which ε₁ rises through zero with an ε₂ under 2, or under 5 if that zero is sharp. The strongest peak of energy loss can lie far higher. Over 8 eV ε₁ often grazes zero, so the plasmon can be many eV wide, and another zero could have counted. Its energy hasn't been tested against measurement."], "structure": {"cell": {"a": 7.785}, "sites": [["Hf", "4a", 0, 0, 0], ["Ir", "4b", 0.5, 0.5, 0.5], ["Ir", "24d", 0, 0.25, 0.25]], "relaxed_in": "r²SCAN", "starting_structure": "a calculated one from the Alexandria database"}, "values": {"unscreened_plasma_energy_of_free_electrons_eV": 7.47, "lowest_plasmon_eV": 13.84, "interband_onset_eV": null, "reflectance_percent": {"450 nm": 60, "550 nm": 69, "633 nm": 69, "650 nm": 69}, "permittivity_at_633_nm": {"ε1": -13, "ε2": 31}, "dip_in_reflectance": {"wavelength_nm": 410, "reflectance_percent": 57}, "interband_ε2": {"0.5 eV": 94, "0.75 eV": 83, "1 eV": 42, "1.25 eV": 40, "1.5 eV": 38, "2 eV": 30, "3 eV": 19, "5 eV": 9.1}, "plasmonic_quality_−ε1/ε2_at_633_nm": 0.43, "colour_CIELAB": {"L*": 86, "a*": -3, "b*": 6, "C*": 7}, "sunlight_absorbed_by_an_opaque_piece_percent": 27, "daylight_through_a_10_nm_film_percent": 14, "absorption_of_a_small_sphere_in_water_um2_per_um3": {"400 to 700 nm": 11, "700 to 1350 nm": 2.8}, "mean_interband_ε2_from_800_to_2500_nm": 57}, "ground_state": {"method": "r²SCAN", "program": "dft", "energy_above_hull_meV_per_atom": 11, "magnetic_order": "none"}, "notes_on_the_results": {"notes": ["With the transitions between bands, the lowest plasmon lies at 13.84 eV, where the mean ε₁ rises through zero and ε₂, with the free electrons' part, is 2.0.", "The mean ε₂ of the transitions between bands is already over 1 at 0.3 eV, the lowest energy that is looked at, so no onset is given. A clear window, in which it stays under 1 just above the plasmon, is looked for only where the plasmon lies under 5 eV.", "The absorption of a small sphere of it in water has no strong, clear peak between 0.5 and 5 eV, but rises to 57 μm² per μm³ by 5 eV. The sphere's plasmon needs ε₁ near −3.5 and a small ε₂."]}, "run_times": {"this_property": ["r²SCAN single point with independent-particle optics (8 atoms, 8×8×8 k-mesh, 152 bands, k·p interpolation between the k-points): 77 s on 4 vCPUs (AMD EPYC)."]}}